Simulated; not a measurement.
{"formula": "BaLa5In6", "space_group": "P2/m", "property": "relaxed structure and formation energy", "method": {"name": "r²SCAN", "program": "dft", "known_error": "On alloys and other crystals with few anions or none in our tests, it missed measured formation enthalpies by 0.05 eV per atom and volumes by 1.5% on average. Its competing phases and elements may have used any of our builds. Put on one zero, their energies agreed within 0.13 meV per atom in nine of ten, but about one magnetic run in fifty ended in another state."}, "notes": ["A learned potential took the relaxation's first steps, and DFT finished it. No distortion of lower symmetry was looked for, except any that an order of spins or orbitals brings, so the crystal may be unstable against one.", "The hull is built from a list of measured and predicted phases of these elements, in the same method. Most of those were relaxed by a learned potential and then loosely by DFT, which in a few left the potential's cell as it was.", "The states at the Fermi level are averaged over about 0.1 eV.", "A label such as La1 counts that element's sites, in the structure's order.", "The formation energy is relative to bcc Ba, double hcp La and tetragonal In.", "Our list of phases has no other structure of this formula, so none was compared."], "values": {"formation_energy_eV_per_atom": -0.603, "energy_above_hull_meV_per_atom": 44, "cohesive_energy_eV_per_atom": 3.61, "band_gap_eV": 0.0, "states_at_fermi_level_per_eV_per_atom": 0.7, "unenhanced_sommerfeld_coefficient_mJ_per_K2_per_mol_of_atoms": 1.65, "density_g_per_cm3": 6.63, "volume_Å3_per_atom": 31.74, "magnetic_order": "none", "dimensions_of_bonding": 3, "is_polar": false, "nearest_neighbours_Å": {"In–In": 3.22, "La–In": 3.36, "Ba–In": 3.56}, "neighbours": {"Ba": "8 In (4 at 3.56 and 4 at 3.59 Å) and 4 La (2 at 3.81 and 2 at 3.89 Å)", "La1": "8 In (4 at 3.42 and 4 at 3.55 Å), 2 La at 3.81 Å and 2 Ba at 3.89 Å", "La2": "8 In at 3.43 to 3.60 Å, 3 La (1 at 3.65 and 2 at 3.89 Å) and 1 Ba at 3.81 Å", "La3": "8 In at 3.36 to 3.53 Å and 4 La (1 at 3.57, 1 at 3.81 and 2 at 3.89 Å)", "In1": "6 La (2 at 3.36, 2 at 3.42 and 2 at 3.47 Å), 2 Ba at 3.56 Å and 1 In at 3.64 Å", "In2": "1 In at 3.22 Å, 7 La at 3.39 to 3.60 Å and 1 Ba at 3.59 Å"}, "lowest_mixture_of_other_formulas": [{"formula": "LaIn", "space_group": "I4/mmm", "share_of_atoms": 0.833, "formation_energy_eV_per_atom": -0.66, "structure_is_from": "our own calculations"}, {"formula": "BaIn", "space_group": "Cmcm", "share_of_atoms": 0.167, "formation_energy_eV_per_atom": -0.579, "structure_is_from": "the Materials Project"}], "energy_above_that_mixture_meV_per_atom": 44}, "structure": {"cell": {"a": 5.795, "b": 7.774, "c": 8.903, "beta": 108.26}, "sites": [["Ba", "1a", 0, 0, 0], ["La", "1b", 0, 0.5, 0], ["La", "2m", 0.3922, 0, 0.6721], ["La", "2n", 0.3953, 0.5, 0.6685], ["In", "2j", 0.5, 0.2661, 0], ["In", "4o", 0.1013, 0.2554, 0.351]], "relaxed_in": "r²SCAN", "before_relaxation": {"source": "a calculated one from the Alexandria database", "space_group": "P2/m", "cell": {"a": 5.781, "b": 7.771, "c": 8.93, "beta": 108.07}, "sites": [["Ba", "1a", 0, 0, 0], ["La", "1b", 0, 0.5, 0], ["La", "2m", 0.3859, 0, 0.6695], ["La", "2n", 0.3909, 0.5, 0.6684], ["In", "2j", 0.5, 0.2653, 0], ["In", "4o", 0.1066, 0.2566, 0.3488]]}}, "notes_on_the_results": {"notes": ["The relaxed crystal is itself among the listed phases, one from Alexandria.", "No lower state came from starting with parallel or opposed spins. The first, coarse run had moments, which died in the relaxation."]}, "run_times": {"relaxation_and_ground_state": ["The learned potential PET-MAD, first guess at the structure, which DFT may not use (12 atoms): 14 s on 4 vCPUs (AMD EPYC).", "r²SCAN single point, 3 runs (12 atoms): from 16 s (90 k-points, light settings) to 33 s (24 k-points, spin-polarised) on 4 vCPUs (AMD EPYC), summing to 69 s.", "r²SCAN single point, 10 runs: from 13 s (12 atoms, 90 k-points, spin-polarised, light settings) to 42 s (24 atoms, 48 k-points, spin-polarised, light settings) on 16 vCPUs (AMD EPYC), summing to 3.1 min.", "r²SCAN relaxation, 2 runs (12 atoms, 120 k-points, spin-polarised): 57 s (7 steps) and 65 s (6 steps) on 16 vCPUs (AMD EPYC).", "r²SCAN single point with band energies (12 atoms, 150 k-points, bands at 192 k-points): 40 s on 16 vCPUs (AMD EPYC).", "Together these used 98 vCPU-minutes."]}}